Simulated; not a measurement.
{"formula": "SrTiO3", "space_group": "P4mm", "property": "thermal expansion", "method": {"name": "harmonic phonons by finite displacements in r²SCAN", "program": "Our DFT code for the forces and phonopy 4.13 for the interpolation, with our own scripts for the force constants and sums", "known_error": "In our tests of r²SCAN, 11 of 136 crystals with a measured structure had an imaginary mode, and in 7 crystals whose lowest mode was at 20i to 73i cm⁻¹, VASP's lay within 9 cm⁻¹ of it."}, "notes": ["The remaining notes are on the crystal's structure and ground state.", "The gap in r²SCAN is typically 20 to 30% too narrow, by our tests."], "caution": "Some of these results are doubtful; see the notes after them.", "structure": {"cell": {"a": 3.904, "c": 3.922}, "sites": [["Sr", "1a", 0, 0, 0], ["Ti", "1b", 0.5, 0.5, 0.4965], ["O", "1b", 0.5, 0.5, 0.0161], ["O", "2c", 0.5, 0, 0.516]], "relaxed_in": "r²SCAN", "starting_structure": "a calculated one from the Open Quantum Materials Database"}, "values": {"mean_linear_expansion_at_300_K_1e-6_per_K": null}, "measured": ["The measured linear thermal expansion is 9.9 × 10⁻⁶/K, on heating from room temperature, by x-ray diffraction, on a single-crystal substrate, for the crystal whose published structure has space group Pm-3m (Sri Gyan et al., arXiv:2211.02033, 2022)."], "ground_state": {"method": "r²SCAN", "program": "our DFT code", "energy_above_hull_meV_per_atom": 0, "magnetic_order": "none"}, "notes_on_the_results": {"notes": ["No expansion was calculated, since the quasi-harmonic approximation needs every phonon to be real.", "There are imaginary modes at 2 of the 10 wavevectors that were calculated. The lowest calculated mode is 56i cm⁻¹ at A. It has 100% of its kinetic energy on O. O moves furthest. So the crystal would distort at 0 K, unless zero-point motion prevents it. Heat can make such a structure stable, which harmonic phonons can't show."]}, "run_times": {"this_property": ["Our DFT code, r²SCAN single point, 29 runs: from 10 s (5 atoms, 8×8×8 k-mesh) to 61 s (10 atoms, 256 k-points) on 4 vCPUs, summing to 13 min.", "Our DFT code, r²SCAN single point, 28 runs (20 atoms, 128 k-points): 14 to 20 s each on 16 vCPUs (AMD EPYC), summing to 7.9 min.", "Our DFT code, r²SCAN DFPT permittivity and Born charges with their ground state (5 atoms, 250 k-points, further k-points of its own for the field's response): 12 s on 4 vCPUs (AMD EPYC).", "phonopy, phonon spectrum and thermal properties from given force constants (5 atoms): 3 s on 4 vCPUs (AMD EPYC).", "phonopy, phonon density of states from given force constants (5 atoms): 2 s on 4 vCPUs (AMD EPYC).", "Together these used 3.0 vCPU-hours."]}}